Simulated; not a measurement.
{"formula": "InSb", "space_group": "P6_3mc", "property": "point defect", "of": {"defect": "Sb vacancy"}, "method": {"name": "DD-RSH-CAM supercell at one k-point, with the atoms held where r²SCAN+rVV10 left them after a search in PBEsol, and corrected for its size", "program": "VASP 6.6.1, with our DFT code for the band gap and the permittivities, and pydefect 0.10.1 for the correction", "known_error": "Seven anion vacancies' levels were 0.2 eV from measured ones on average."}, "notes": ["Those differ slightly, which adds to the error of any difference between the runs, and can by itself fail a check.", "A shallow level's depth isn't the hybrid's own, since the model takes its mass and permittivity from the study in r²SCAN.", "The remaining notes are on the crystal's structure and ground state.", "A real form can lie above another if it is made at high pressure or temperature. DFT can also misrank two forms, as r²SCAN puts rutile above anatase, and hcp Co above bcc.", "With spin–orbit coupling a gap in r²SCAN+rVV10 is usually too narrow, so it needn't be nearer the real one than the gap without."], "caution": "Some of these results are doubtful; see the notes after them.", "structure": {"cell": {"a": 4.597, "c": 7.575}, "sites": [["In", "2b", "1/3", "2/3", 0], ["Sb", "2b", "1/3", "2/3", 0.3737]], "relaxed_in": "r²SCAN+rVV10", "starting_structure": "a calculated one from the Materials Project"}, "values": {"host_band_gap_eV": 0.45, "stable_charges": [1, 0], "transition_levels": [{"charges": "+1/0", "above_valence_band_eV": 0.45, "below_conduction_band_eV": 0.0, "kind": "shallow donor"}]}, "ground_state": {"method": "r²SCAN+rVV10", "program": "our DFT code", "energy_above_hull_meV_per_atom": 9, "magnetic_order": "none"}, "notes_on_the_results": {"notes": ["Charges from +3 to −3 were calculated, in a supercell of 48 atoms whose images lie 11.9 Å apart. There, at one mean-value k-point, away from Γ, VASP relaxed 22 defect structures with PBEsol, and then, with r²SCAN+rVV10, the best at each charge that the defect held. A relaxation stops, often at its first step in the second functional, once it is predicted to gain under 4 meV more in the first or 8 meV in the second, and that gain is counted. One that runs out of steps may have up to 50 meV left. The size correction (after Kumagai and Oba) uses a static permittivity of 14.0 to 15.3 by axis, from our DFT code's perturbation theory with r²SCAN. That functional gives this crystal a direct gap of only 0.14 eV, so the permittivity is a rough one, from a coarse k-mesh that avoids the points of high symmetry.", "VASP then ran DD-RSH-CAM on five of the defect's structures and on the perfect cell, with the atoms held. Those are the states that were stable in r²SCAN or might become so, and the hybrid hasn't tested any other charge. The valence-band top is the perfect cell's highest level, moved by r²SCAN's step from its k-point to the true top, and the gap of 0.5 eV is DD-RSH-CAM's by our DFT code. Spin–orbit coupling is left out, and may narrow that gap by up to a few tenths of an eV. DD-RSH-CAM's share of exact exchange falls from 100% at short range to 7% at long range, which is the inverse of the crystal's electronic permittivity, and is half way between at 0.4 Å.", "As the Fermi level rises through the gap, the defect's charge goes from +1 to 0. (+1/0) is shallow: no deeper state of its electron was found, and a hydrogen-like model with a calculated band mass of 0.047 free-electron masses binds it by under 0.01 eV. No negative state was found to be stable in the gap (though the crossing (+1/−1) lies only 0.07 eV inside the conduction band).", "Counting from the valence-band top, the study from r²SCAN+rVV10's energies, in HSE06's gap of 0.4 eV, has (+1/−1) at 0.20 eV. That puts (+1/−1) 0.17 eV below HSE06's conduction-band bottom.", "At a charge of +1, its 4 nearest In (at first 2.82 Å away) move by up to 0.5 Å outwards and 0.7 Å inwards.", "With so narrow a gap in r²SCAN the bands are far from parabolic, so the band mass is rough, and so is a shallow level's depth.", "The remaining notes are on the crystal's structure and ground state.", "The crystal lies 9 meV per atom above another structure of this formula, a measured one (COD 9008853) in space group F-43m.", "In r²SCAN+rVV10, a gap as narrow as this crystal's is often half the real one, or less."]}, "run_times": {"this_property": ["Our DFT code, r²SCAN DFPT permittivity and Born charges with their ground state (4 atoms, 320 k-points, 600-point k-mesh for the density and further k-points of its own for the field's response): 1.9 min on 4 vCPUs (AMD EPYC).", "Our DFT code, RPA@r²SCAN dielectric matrix at one q-point with its ground state (4 atoms, 4 k-points, 1,244 empty bands, 150 eV screening cutoff): 8 s on 16 vCPUs (AMD EPYC).", "Our DFT code, DD-RSH-CAM single point (4 atoms, 144 k-points): 28 s on 16 vCPUs (AMD EPYC).", "Our DFT code, DD-RSH-CAM's screened stand-in single point with band energies (4 atoms, 144 k-points, bands at 3 k-points): 52 s on 16 vCPUs (AMD EPYC).", "Our DFT code, r²SCAN single point, 2 runs (4 atoms): 12 s (75 k-points) and 14 s (320 k-points) on 4 vCPUs (Intel Xeon).", "Our DFT code, r²SCAN single point with band energies, 3 runs (4 atoms, 196 k-points): from 5 s (bands at 4 k-points) to 25 s (bands at 90 k-points) on 4 vCPUs, summing to 43 s.", "Our DFT code, HSE06 single point (4 atoms, 144 k-points): 15 s on 16 vCPUs (AMD EPYC).", "Our DFT code, HSE06 single point with band energies, 2 runs (4 atoms, 144 k-points, bands at 3 k-points): 29 to 39 s each on 16 vCPUs.", "Our DFT code, r²SCAN DFPT permittivity and Born charges with their ground state (4 atoms, 75 k-points): 98 s on 4 vCPUs (AMD EPYC).", "Our DFT code, r²SCAN DFPT Γ-point phonons with their ground state (4 atoms, 75 k-points): 3.7 min on 4 vCPUs (AMD EPYC).", "pydefect, finite-size charge corrections, 29 runs: 2 to 3 s each on 4 vCPUs, summing to 67 s.", "Its runs, timed or not, include those on the perfect crystal, and the semilocal search for the defect's structures."]}}